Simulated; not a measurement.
{"property": "capture of carriers at a defect's level", "host": "α-quartz SiO₂", "formula": "SiO2", "space_group": "P3_221", "defect": "C on a site of O next to Ge on a site of Si", "symbol": "C_O–Ge_Si", "level": "(+1/0)", "method": "Every value is calculated by DFT, and not measured, in our plane-wave PAW DFT code. Each is under its method's name: the screened hybrid HSE06; DD-r²SCAN, which is r²SCAN with a share of 1/ε∞ = 0.417 of unscreened exact exchange; the middle-range hybrid HISS; or plain r²SCAN, whose gap is too narrow. The cell has 144 sites, on r²SCAN's lattice, with one mean-value k-point and smooth cutoffs centred on 510 eV (HSE06 and HISS) and 540 eV (DD-r²SCAN and r²SCAN). Each charge's start came from a search of many sites, shapes and spins in r²SCAN and HSE06, on an earlier build. HSE06 relaxed those starts. To find two states that a downhill path joins, one charge's structure is then given the other charge and relaxed. Each method relaxed both states at those spins, and followed each along the line through the minima, with closed shells kept unpolarised. Lower electronic states were searched for at both minima's structures, and not at the other points. The points take a looser SCF tolerance than the default, which moved a test's energy by under 0.2 meV. Where the carrier leaves its orbital on the defect, the difference of the two curves is extended as a straight line. Levels have Kumagai and Oba's correction (Phys. Rev. B 89, 195205), and count from that method's own band edges. The ions beyond the cell are added, as a second vibration that a point charge displaces, to the relaxation energies, Huang–Rhys factors, light, barriers and cross-sections. Cross-sections follow Alkauskas, Yan and Van de Walle (Phys. Rev. B 90, 075202), on each method's anharmonic curves. All take HSE06's electron–phonon coupling with the bands within 26 meV of the edge, uncorrected for the cell's charge, and a point charge's Sommerfeld factor at HSE06's harmonic mean mass. That analysis is by our own code. There is no spin–orbit coupling, dispersion term, vibrational entropy or narrowing of the gap by vibrations.", "lab_check": {"result": "This kind missed most of the marks that were set before it was compared with measurements. Only its levels passed. The figures are HSE06's, mostly for Si, Ge and GaN, and no gate oxide or silicon nitride was checked.", "levels": "Passed in HSE06 and DD-r²SCAN, and missed in the other two. 55 of 57 were found, and missed by 0.13 eV on average (10% of the gap), and by up to 0.67. DD-r²SCAN's missed by 0.13, HISS's by 0.18 and r²SCAN's by 0.28. Differences within a host missed by 0.14 eV, which is 90% of their mean size, though those over 0.2 eV had the right sign in 93% of pairs. The only three in oxides (Ga₂O₃ and ZnO) were all about 0.4 eV too shallow (34 to 71% of their depth). HSE06's gaps of GaN and AlN are 8% too narrow, and the other hybrids' 5 to 16% too wide. Oxides' gaps may be further off.", "relaxation_energies": "Missed. 20 were too large by 0.17 eV on average (53% of the measured mean), as an offset and not a factor, and the other hybrids' were larger still. In GaN about 0.07 eV of that comes from how the measured ones are defined. Changes within a host were good to 28%, and those over 0.1 eV had the right sign in 96% of pairs. Ten phonon energies were 37% too low, largely as they leave out the ions beyond the cell.", "light": "Missed. All 16 energies were too low, by 0.45 eV on average (17%; DD-r²SCAN's missed by 12% and HISS's by 11%) and by up to 1.3 in ZnO, though changes over 0.2 eV within a host all had the right sign. Ten widths in GaN were within 11% on average, but their order was unreliable.", "cross_sections": "Missed badly. 30 of 44 got a value. The 16 that release under three times their relaxation energy were off by a median factor of 10, and by up to 10⁵. The other 14 were off by a median factor of about 6,000, and by up to 10¹⁰ or more, nearly all too low, as were all 7 at attractive centres.", "barriers": "Missed. The cross-sections' own had a value for only 11, which missed by 0.02 eV on average, or as much as their size. Of the 16 classical barriers on the curves, 8 were under 0.1 eV, and the rest were 0.12 to 2.3 eV. So a high barrier or a small cross-section here doesn't show that the real capture is slow."}, "known_error": "A random sample, of 69 levels of 25 defects, was repeated in HSE06 in a cell about twice as large, at one k-point. In gaps over 2 eV the levels moved by 0.3% of the gap on average, the relaxation energies by 1.5% of their mean and the barriers by 5% of theirs. In narrower gaps those were 1.3%, 7% and 27%, the last mostly in a few cases. Cross-sections typically moved under twofold, but at worst by over 10⁵ (in Ge). By the later, fuller set of those repeats, about one in nine distances between the minima, and one in seven Huang–Rhys factors, moved by 10% or more. Searching 26 crossings in all coordinates changed their barriers by about 20% of their mean, and lowered 5 by over 0.1 eV. In a small cell, VASP's HSE06 repeated 172 sums of the two relaxation energies to 0.3% of their mean in the wider gaps, and to 0.5% in the narrower. In one more it ended in another electronic state, and was 55% higher. A barrier that rests on an extended curve is rough. Searching 61 defects again, with three times the random moves, found a lower state at 7 of their 183 stable charges (4%).", "definitions": "Q is the mass-weighted distance along the straight line from the higher charge's minimum (x = 0) to the lower's (x = 1). A charge's relaxation energy is its energy at the other's structure above its own minimum. Its phonon energy is from the cell's curvature along Q about that minimum, and its Huang–Rhys factor counts the phonons in its relaxation. A barrier on the curves is the least classical energy at which the two states meet, with the carrier at its band's edge. Tunnelling or a crossing off the line can make a real activation energy far lower, and a repulsive centre's field adds to it. Marcus's is (released − λ)²/4λ, for the mean relaxation energy λ, where the two are within twofold. A capture is inverted if it releases more than the final charge's relaxation energy. Light's energies are vertical ones, between the level and that band's edge. They're given where they lie in the gap and both charges keep the carrier on the defect, and don't show that it glows. A width is at half height, for a Gaussian. It takes one vibration along the line for all those in the cell, and so is narrower than they would give wherever soft and stiff ones both take part. A cross-section is for direct capture by many phonons alone, into one final structure, and is the coefficient over √(3kT/m), with the density-of-states mass. It leaves out capture through excited or hydrogen-like states, other vibrations, Auger capture and light, so a real one can be far larger. The carrier is taken to be in its band, though many oxides trap holes by themselves. A host's atom between the sites, with an empty site beside it, has sometimes just swung aside by about 1 Å, with its bonds whole. A small v is a vacancy.", "notes_with_values_in_HSE06_unless_they_name_another_method": ["Some of these results are doubtful; see the notes after them."], "band_gap_eV": {"HSE06": 7.82, "DD-r²SCAN": 10.58, "HISS": 8.97, "r²SCAN": 6.61}, "level_above_valence_band_eV": {"HSE06": 4.83, "DD-r²SCAN": 6.36, "HISS": 5.44, "r²SCAN": 3.91}, "distance_between_the_minima_u½Å": {"HSE06": 2.53, "DD-r²SCAN": 2.65, "HISS": 2.56, "r²SCAN": 2.55}, "longest_move_of_an_atom_Å": {"HSE06": 0.29, "DD-r²SCAN": 0.3, "HISS": 0.29, "r²SCAN": 0.3}, "part_of_each_relaxation_energy_from_ions_beyond_the_cell_eV": 0.33, "states": [{"charge": 1, "net_spin_μB": 1, "structure_in_HSE06": "One C lies 0.80 Å from a 4-fold site of Si, with 2 O at 1.28 Å and 1 Ge at 2.02 Å. One Ge lies 0.95 Å from a 2-fold site of O, with 1 O at 1.79 Å, 1 C at 2.02 Å and 1 Si at 2.41 Å. Those two atoms are 2.02 Å apart.", "relaxation_energy_eV": {"HSE06": 1.54, "DD-r²SCAN": 1.73, "HISS": 1.67, "r²SCAN": 1.48}, "phonon_energy_meV": {"HSE06": 38, "DD-r²SCAN": 39, "HISS": 39, "r²SCAN": 37}, "Huang_Rhys_factor": {"HSE06": 34.0, "DD-r²SCAN": 39.0, "HISS": 37.0, "r²SCAN": 33.0}}, {"charge": 0, "net_spin_μB": 2, "structure_in_HSE06": "One C lies 0.87 Å from a 4-fold site of Si, with 2 O at 1.36 to 1.37 Å and 1 Ge at 1.92 Å. One Ge lies 0.88 Å from a 2-fold site of O, with 1 O at 1.81 Å, 1 C at 1.92 Å and 1 Si at 2.36 Å. Those two atoms are 1.92 Å apart.", "relaxation_energy_eV": {"HSE06": 1.42, "DD-r²SCAN": 1.56, "HISS": 1.53, "r²SCAN": 1.37}, "phonon_energy_meV": {"HSE06": 43, "DD-r²SCAN": 44, "HISS": 44, "r²SCAN": 42}, "Huang_Rhys_factor": {"HSE06": 28.0, "DD-r²SCAN": 31.0, "HISS": 30.0, "r²SCAN": 27.0}}], "electron_capture": {"reaction": "C_O–Ge_Si(+1) + e⁻ → C_O–Ge_Si(0)", "centre": "attractive", "energy_released_eV": {"HSE06": 2.99, "DD-r²SCAN": 4.22, "HISS": 3.54, "r²SCAN": 2.7}, "barrier_on_the_curves_eV": {"DD-r²SCAN": "not found, as the level stops moving"}, "Marcus's_barrier_eV": {"HSE06": 0.38, "DD-r²SCAN": 1.01, "HISS": 0.59, "r²SCAN": 0.29}, "emitted_light_eV": {"HSE06": 1.57, "DD-r²SCAN": 2.66, "HISS": 2.01, "r²SCAN": 1.33}, "its_width_at_0_K_eV": {"HSE06": 0.61, "DD-r²SCAN": 0.62, "HISS": 0.63, "r²SCAN": 0.6}, "absorbed_light_that_frees_the_carrier_eV": {"HSE06": 4.54, "DD-r²SCAN": 5.95, "HISS": 5.2, "r²SCAN": 4.17}, "doubts_on_the_cross_section": "With the coupling at C_O–Ge_Si(+1) instead, HSE06 gives 1e-18 cm². An attractive centre often captures much faster through its hydrogen-like states.", "direct_multiphonon_cross_section_at_300_K_cm²": {"HSE06": 1.6e-17, "HISS": 8.1e-20, "r²SCAN": 1.9e-16}, "its_range_among_the_hybrids_in_decades": 2.3, "in_HSE06": {"coupling_eV_per_u½Å": 0.066, "coupling_taken_at": "C_O–Ge_Si(0)", "Sommerfeld_factor_at_300_K": 25.0, "coefficient_at_300_K_cm³_per_s": 2.7e-10, "cross_section_cm²": {"150 K": 1.5e-17, "450 K": 2.7e-17}, "its_activation_energy_near_300_K_eV": 0.02}}, "hole_capture": {"reaction": "C_O–Ge_Si(0) + h⁺ → C_O–Ge_Si(+1)", "centre": "neutral", "energy_released_eV": {"HSE06": 4.83, "DD-r²SCAN": 6.36, "HISS": 5.44, "r²SCAN": 3.91}, "barrier_rests_on_an_extended_curve_in": "HSE06, DD-r²SCAN, HISS and r²SCAN", "barrier_on_the_curves_eV": {"HSE06": "over 2.5", "DD-r²SCAN": "over 2.5", "HISS": "2.4 to over 2.5, by where the extension begins"}, "Marcus's_barrier_eV": {"HSE06": 1.89, "DD-r²SCAN": "over 2.5", "HISS": 2.31, "r²SCAN": 1.09}, "emitted_light_eV": {"HSE06": 3.29, "DD-r²SCAN": 4.63, "HISS": 3.77, "r²SCAN": 2.43}, "its_width_at_0_K_eV": {"HSE06": 0.69, "DD-r²SCAN": 0.73, "HISS": 0.73, "r²SCAN": 0.67}, "absorbed_light_that_frees_the_carrier_eV": {"HSE06": 6.25, "DD-r²SCAN": 7.92, "HISS": 6.96, "r²SCAN": 5.28}, "doubts_on_the_cross_section": "In HSE06 the capture releases over three times its relaxation energy, where one vibration gives far too little, and other routes usually take over.", "direct_multiphonon_cross_section_at_300_K_cm²": {"HSE06": "under 1e-24", "DD-r²SCAN": "under 1e-24", "r²SCAN": "under 1e-24"}, "in_HSE06": {"coupling_eV_per_u½Å": 0.0057, "coupling_taken_at": "C_O–Ge_Si(0)", "Sommerfeld_factor_at_300_K": 1.0}}, "agreement_between_methods": {"the_level_lies": {"in the gap's upper half": "HSE06, DD-r²SCAN, HISS and r²SCAN"}, "the_lower_barrier_on_the_curves_is": {"the electron's": "HSE06 and r²SCAN"}, "the_electron's_capture_is": {"inverted": "HSE06, DD-r²SCAN, HISS and r²SCAN"}, "the_hole's_capture_is": {"inverted": "HSE06, DD-r²SCAN, HISS and r²SCAN"}, "range_of_λ_among_the_hybrids_as_percent_of_its_mean": 10}, "atoms_in_HSE06": {"orbital_that_takes_the_carrier": "By Löwdin's projections at x = 0.5 and one k-point, which can make like atoms differ, it has 56% on C1 (mostly p), 13% on O2 (mostly p), 11% on O1 (mostly p) and 8% on Ge1 (mostly p), and 0% on the half of the atoms that is furthest from the defect.", "bonds_and_near_distances_that_change_most_Å_from_+1_to_0": ["C1–Ge1 2.020 → 1.916", "O2–C1 1.277 → 1.366", "Si3–O1 1.720 → 1.636", "O1–C1 1.276 → 1.357", "O2–Si2 1.722 → 1.646", "Si1–Ge1 2.412 → 2.363"], "columns": "atom | place at x = 0, in Å from the defect's middle | move to x = 1, in Å | moments at x = 0 and 1, in μB | Bader charges likewise", "nearest_atoms": ["C1 | -1.00 -0.01 -0.16 | -0.03 -0.06 0.13 | 0.03 0.59 | 1.33 0.76", "Ge1 | 1.00 0.01 0.16 | -0.12 -0.05 0.02 | 0.55 0.64 | 0.92 0.93", "O1 | -1.58 -0.77 -1.00 | -0.04 -0.04 0.00 | 0.02 0.14 | -1.40 -1.44", "O2 | -1.72 0.91 0.36 | 0.06 0.21 -0.18 | 0.01 0.13 | -1.40 -1.43", "O3 | 1.16 0.42 -1.58 | 0.11 0.00 0.05 | 0.08 0.10 | -1.47 -1.49", "Si1 | 1.37 -2.07 1.32 | -0.01 0.01 -0.02 | 0.12 0.11 | 2.86 2.74", "Si2 | -1.37 2.19 1.47 | -0.01 0.02 -0.08 | 0.01 0.03 | 3.34 3.34", "Si3 | -1.34 -2.08 -2.10 | -0.02 0.04 0.04 | 0.00 0.02 | 3.34 3.34", "O4 | -1.77 3.49 0.67 | -0.06 0.12 0.10 | 0.00 0.00 | -1.67 -1.67"]}, "curves_in_HSE06": {"columns": "x | Q in u½Å | the cell's energy in eV above its own minimum, of C_O–Ge_Si(+1) | of C_O–Ge_Si(0). Brackets mark a point that the curve leaves out, as one charge's electrons are changing their state there or before it, and a dash one that wasn't obtained.", "points": ["-1.51 | -3.82 | 2.612 | (4.795)", "-1.13 | -2.85 | 1.415 | 3.523", "-0.74 | -1.88 | 0.603 | 2.546", "-0.35 | -0.88 | 0.133 | 1.734", "0.00 | 0.00 | 0.000 | 1.087", "0.25 | 0.63 | 0.071 | 0.668", "0.50 | 1.27 | 0.293 | 0.320", "0.75 | 1.90 | 0.674 | 0.085", "1.00 | 2.53 | 1.213 | 0.000", "1.32 | 3.35 | 2.089 | 0.156", "1.63 | 4.14 | (3.004) | 0.604", "1.96 | 4.97 | – | 1.393", "2.32 | 5.87 | – | 2.582"]}, "host_crystal": {"primitive_cell_Å": ["4.9192 0.0000 0.0000", "-2.4596 4.2602 0.0000", "0.0000 0.0000 5.4160"], "supercell_matrix": [[-2, 1, 0], [-2, -3, 0], [2, 1, 2]], "nearest_image_Å": 13, "means_over_directions_in_r²SCAN": {"optical_permittivity": 2.4, "static_permittivity": 4.5, "mean_longitudinal_optical_phonon_meV": 124}, "masses_of_one_band_and_valley_in_HSE06": {"electron": {"density_of_states": 0.49, "harmonic_mean": 0.49}, "hole": {"density_of_states": 4.2, "harmonic_mean": 3.0}}}, "notes_on_the_results": {"notes_with_values_in_HSE06_unless_they_name_another_method": ["C_O–Ge_Si(+1) is never the lowest charge (a negative U), by at least 0.10 eV: +2 and 0 are equal at 2.64 eV from the valence band's edge.", "This C_O–Ge_Si(0) lies 2.30 eV above the lowest that was found at that charge, and so is metastable. The level between the two charges' lowest states is at 2.54 eV from the valence band's edge.", "At the other charge's structure C_O–Ge_Si(0) has a lower electronic state than the one whose values are given: by 0.87 eV in HSE06 (net spin 0 μB) and 0.81 eV in r²SCAN (net spin 0 μB).", "In DD-r²SCAN the level stops moving along the line before it reaches the conduction band. An excited state, which an extended curve may follow, or other motions could still take it there, so this doesn't show that electrons are captured slowly.", "In HISS the range of the hole's barrier includes an extension from a point at which two orbitals seem to mix, which tends to be too high.", "A level that involves a strongly relaxed state can depend on the cell. "]}, "run_times": ["HSE06 relaxation and search for lower electronic states in our DFT code, 4 runs (144 atoms): 20 to 37 s each on one H100.", "HSE06 in our DFT code: both charges' relaxations, the points of both curves, and the searches for lower electronic states (144 atoms): 173 s on one H100.", "HSE06 relaxation of the perfect supercell, and band edges in the primitive cell, in our DFT code (144 atoms): 15 s on one H200.", "HSE06 electron–phonon couplings with the band edges in our DFT code (144 atoms): 136 s on one H100.", "DD-r²SCAN in our DFT code: both charges' relaxations, the points of both curves, and the searches for lower electronic states (144 atoms): 233 s on one H100.", "DD-r²SCAN relaxation of the perfect supercell, and band edges in the primitive cell, in our DFT code (144 atoms): 14 s on one H200.", "HISS in our DFT code: both charges' relaxations, the points of both curves, and the searches for lower electronic states (144 atoms): 281 s on one H100.", "HISS relaxation of the perfect supercell, and band edges in the primitive cell, in our DFT code (144 atoms): 24 s on one H200.", "r²SCAN in our DFT code: both charges' relaxations, the points of both curves, and the searches for lower electronic states (144 atoms): 789 s on 32 vCPUs (AMD EPYC 9755).", "r²SCAN relaxation of the perfect supercell, and band edges in the primitive cell, in our DFT code (144 atoms): 10 s on 32 vCPUs (AMD EPYC)."]}